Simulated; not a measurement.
{"property": "how strain changes a hop's barrier", "host": "zinc-blende AlAs", "formula": "AlAs", "defect": "Te on a site of As paired with a vacancy of As", "symbol": "Te_As–v_As", "method": "Plane-wave PAW DFT, in a supercell of 256 sites with one k-point away from Γ, Gaussian smearing of 0.01 eV and no symmetry, at 0 K and without vibrations, dispersion or spin–orbit coupling. The starts are the lowest form and the highest saddle of the lowest path for long-range travel that a search with elastic bands had found in r²SCAN, without strain and with an older build. That path keeps the vacancy within 5.6 Å of the guest. r²SCAN relaxed the atoms to 0.005 eV/Å without strain, and to 0.01 at each strain of the series. The saddle, to twice those forces, came from a minimum-mode search that tested its curvature and order once but not its ends, and was mostly followed by relaxations across that mode and our own Newton steps along it. HSE06 and PBEsol each moved the atoms again, without strain. Each method has its own lattice and elastic constants, and its cutoff's middle is 450 eV in r²SCAN, 390 eV in HSE06 and 390 eV in PBEsol. Each relaxed cell was searched for lower electronic states. A strained one starts from the unstrained structure and magnetic order, so another form may come lower under strain. Dipoles come from the stress less the perfect supercell's, averaged over the defect's own symmetry. Charged formation energies have Kumagai and Oba's correction, with r²SCAN's static permittivity and its slope in the strain. Their dipoles take the band edge's own slope, in place of the program's estimated offset. A barrier is a plain difference of energies.", "known_error": "This kind missed its check against measurements. The main methods missed five measured migration volumes, all small, by 93% of their mean size on average. Only one was in a host with a gap, germanium, where r²SCAN has the right sign but over twice the size. No saddle's anisotropy was checked. A migration volume can depend on the supercell's size, mostly in oxides and Ge. In r²SCAN a larger supercell changed 13 of 77 migration volumes by over 10% and 0.5 Å³, with a median of 19% among those. Ten of them were among the 32 in oxides, and two among the five in Ge.", "definitions": "Strain and stress are positive in tension. The conventional cell's a lies along x and its b in the plane of x and y, and tensors are listed as xx, yy, zz, yz, xz and xy. The elastic dipole is minus the formation energy's slope in the strain, with the atoms' chemical potentials fixed. The relaxation volume is that energy's slope in the pressure, where 1 Å³ is 6.24 meV/GPa. It's the crystal's change of volume at a fixed number of sites. An atom's listed neighbours are only its nearest, and may leave out bonds that are over about a tenth longer. So these volumes and the series leave out the new site that a vacancy's atom may take elsewhere, which its formation volume and enthalpy would include. A charged defect's values depend on where its electrons go, and have the Fermi level tied to the valence band's top unless they name the conduction band. Where a strain splits either edge, dipoles and slopes take its mean. The barrier is the saddle's energy over the lowest form's, which needn't lie beside it, and leaves out the defect's formation. The migration dipole is the saddle's less the mean over the lowest form's orientations, and a positive migration volume means that pressure raises the barrier. Under biaxial strain the crystal is a film on the named plane with a free face, and under uniaxial stress a bar along the named direction with free sides, both by linear elasticity. Slopes are for the printed orientation under each equivalent plane or direction. The series takes at each sign the one that lowers the energy most, as if the defect could turn, and does so for the form and the saddle separately, so it gives the easiest copy of this hop, which needn't be enough for long-range travel. The barrier's slopes hold only while a strain splits the lowest form's orientations by less than kT.", "notes": ["The guest and the vacancy have formal charges of one sign, so the pair may not stay together.", "At the charge +2: In the search this pair lay above its separated parts at every Fermi level, so it isn't bound, and would last only while they can't move.", "This charge needn't be the stable one at a given Fermi level.", "The series has no value for the saddle at a biaxial strain of -2%, since its run didn't finish."], "host_crystal": {"space_group": "F-43m", "a_b_c_Å": {"r²SCAN": [5.679, 5.679, 5.679], "HSE06": [5.683, 5.683, 5.683], "PBEsol": [5.674, 5.674, 5.674]}, "volume_per_atom_Å3": {"r²SCAN": 22.89, "HSE06": 22.94, "PBEsol": 22.84}, "bulk_modulus_GPa": {"r²SCAN": 76, "HSE06": 76, "PBEsol": 72}, "elastic_constants_in_r²SCAN_GPa": {"C11": 116, "C12": 55, "C44": 58}, "band_gap_eV": {"r²SCAN": 1.81, "HSE06": 2.09, "PBEsol": 1.34}, "gap_under_pressure_meV_per_GPa": {"r²SCAN": -19.6, "HSE06": -21.4, "PBEsol": -23.3}}, "lowest_form": {"charge": 2, "net_spin_μB": 0, "structure_in_r²SCAN": {"point_group_within_0.04_Å": "m", "in_words": "One Te has 4 Al at 2.68 to 2.86 Å, and lies 0.24 Å from a site of As, which in the perfect crystal has 4 neighbours at a mean 2.46 Å. A site of As, which in the perfect crystal has 4 neighbours at a mean 2.46 Å, is empty, with 1 Al at 1.96 Å, 1 Al at 2.24 Å and 2 Al at 2.82 Å from its middle. The host's other largest moves are Al by 0.71 Å, Al by 0.37 Å and Al by 0.36 Å.", "nearest_atoms_Å": ["Te 1.34 -1.34 -0.03", "Al -0.42 0.42 -1.44", "Al -2.56 2.56 -1.40", "Al 3.04 0.02 1.53", "Al -0.02 -3.04 1.53", "Al 2.98 -2.98 -1.50", "Al 0.29 2.98 1.64", "Al -2.98 -0.29 1.64"]}, "Bader_charges_and_volumes_in_r²SCAN": "Te -1.44 e and 44.4 Å³; the perfect host's Al +2.11 e and 7.2 Å³; the perfect host's As -2.11 e and 38.6 Å³", "elastic_dipole_eV": {"r²SCAN": [0.8, 0.8, 3.6, -0.6, 0.6, 3.9], "HSE06": [0.6, 0.6, 3.9, -0.6, 0.6, 4.2], "PBEsol": [-0.4, -0.4, 1.5, -0.5, 0.5, 3.0]}, "relaxation_volume_Å3": {"r²SCAN": 3.7, "HSE06": 3.6, "PBEsol": 0.5}, "relaxation_volume_with_the_Fermi_level_at_the_conduction_band_Å3": {"r²SCAN": -2.6, "HSE06": -3.3, "PBEsol": -7.0}}, "saddle": {"charge": 2, "net_spin_μB": 0, "structure_in_r²SCAN": {"point_group_within_0.04_Å": "1", "in_words": "One Te has 4 Al at 2.61 to 2.69 Å, and lies 0.42 Å from a site of As, which in the perfect crystal has 4 neighbours at a mean 2.46 Å. One Al has 3 As at 2.42 to 2.48 Å and 1 Al at 2.79 Å, and lies 0.92 Å from a site of Al, which in the perfect crystal has 4 neighbours at a mean 2.46 Å. One As lies between the sites, with 1 Al at 2.42 Å and 3 Al at 2.71 to 2.84 Å. A site of As, which in the perfect crystal has 4 neighbours at a mean 2.46 Å, is empty, with 1 Al at 2.00 Å, 2 Al at 2.26 to 2.28 Å and 1 Al at 2.55 Å from its middle. A site of As, which in the perfect crystal has 4 neighbours at a mean 2.46 Å, is empty, with 1 Al at 2.37 Å, 1 Al at 2.55 Å, 1 Al at 3.01 Å and 1 Al at 3.34 Å from its middle. The host's other largest moves are Al by 0.55 Å, Al by 0.49 Å, Al by 0.38 Å and As by 0.38 Å.", "nearest_atoms_Å": ["As 0.13 0.12 0.45", "Te 2.81 -1.32 -1.09", "Al -2.09 0.81 -0.21", "Al 0.90 0.20 -2.15", "Al -1.98 2.78 -2.19", "Al 0.95 -2.46 0.38", "As -3.35 -1.15 -1.03", "As -3.33 1.65 1.76", "Al 1.14 2.87 0.59", "Al 1.13 0.36 3.10", "Al 4.18 -2.89 -2.65", "Al 4.17 0.32 0.56", "Al -2.20 -2.95 3.57", "As 2.76 1.72 1.96"]}, "Bader_charges_and_volumes_in_r²SCAN": "Te -1.51 e and 40.4 Å³; Al +1.55 e and 12.2 Å³; As -1.89 e and 40.3 Å³", "elastic_dipole_eV": {"r²SCAN": [13.2, -4.1, -4.6, 3.0, 3.3, -2.1], "HSE06": [12.6, -4.6, -5.2, 2.9, 3.0, -2.0], "PBEsol": [9.9, -5.4, -5.6, 1.9, 2.8, -1.7]}, "relaxation_volume_Å3": {"r²SCAN": 3.2, "HSE06": 2.0, "PBEsol": -0.8}, "relaxation_volume_with_the_Fermi_level_at_the_conduction_band_Å3": {"r²SCAN": -3.1, "HSE06": -4.9, "PBEsol": -8.3}}, "hop": {"largest_moves_between_its_ends": "As by (0.0, 2.9, -2.9) Å", "barrier_eV": {"r²SCAN": 2.75, "HSE06": 2.65, "PBEsol": 2.27}, "migration_dipole_eV": {"r²SCAN": [11.5, -5.8, -6.4, 3.0, 3.3, -2.1], "HSE06": [11.0, -6.2, -6.9, 2.9, 3.0, -2.0], "PBEsol": [9.7, -5.6, -5.8, 1.9, 2.8, -1.7]}, "migration_volume_Å3": {"r²SCAN": -0.5, "HSE06": -1.5, "PBEsol": -1.3}, "slopes_of_the_barrier": {"meV_per_%_of_biaxial_strain": {"(0 0 1)": {"r²SCAN": -117, "HSE06": -113, "PBEsol": -100}, "(0 1 0)": {"r²SCAN": -107, "HSE06": -100, "PBEsol": -94}, "(1 0 0)": {"r²SCAN": 231, "HSE06": 236, "PBEsol": 212}}, "meV_per_%_of_strain_under_uniaxial_stress": {"[1 1 0]": {"r²SCAN": -36, "HSE06": -35, "PBEsol": -31}, "[1 -1 0]": {"r²SCAN": -79, "HSE06": -76, "PBEsol": -67}, "[1 0 -1]": {"r²SCAN": -20, "HSE06": -18, "PBEsol": -18}, "[0 1 1]": {"r²SCAN": 84, "HSE06": 85, "PBEsol": 84}, "[0 1 -1]": {"r²SCAN": 144, "HSE06": 145, "PBEsol": 123}, "[1 0 1]": {"r²SCAN": -86, "HSE06": -80, "PBEsol": -75}}}, "classical_rates_with_an_assumed_prefactor_of_1e13_per_s": {"at_400_°C": {"log10_of_hops_per_s": {"r²SCAN": -7.6, "HSE06": -6.8, "PBEsol": -4.0}, "factor_at_1_GPa_of_pressure": {"r²SCAN": 1.1, "HSE06": 1.2, "PBEsol": 1.1}, "range_of_the_methods_in_decades": 3.6}}}, "agreement_of_the_methods": "Each of the defect's volumes and slopes has 3 methods. Of the 14 that aren't close to zero, they differ on the sign of 1 (the volume of the saddle), and their range is a median 15% of the largest size.", "series_in_r²SCAN": {"hydrostatic_pressure": {"volume_change_%": [-1.5, 0.0, 1.5], "pressure_GPa": [1.17, 0.0, -1.1], "lowest_form": {"mean_distance_from_Te_to_its_4_nearest_Al_Å": [2.721, 2.74, 2.759], "mean_distance_from_an_empty_site_of_As_to_its_neighbours_Å": [2.405, 2.462, 2.508]}, "saddle": {"mean_distance_from_Te_to_its_4_nearest_Al_Å": [2.638, 2.646, 2.655], "mean_distance_from_an_empty_site_of_As_to_its_neighbours_less_any_that_has_left_its_site_Å": [2.52, 2.545, 2.572]}, "barrier_eV": [2.746, 2.748, 2.751]}, "biaxial_strain_on_(0 0 1)_unless_another_is_named": {"strain_%": [-2.0, -1.0, 0.0, 1.0, 2.0], "stress_GPa": [-2.55, -1.23, 0.0, 1.15, 2.24], "volume_change_per_unit_strain": 1.05, "lowest_form": {"plane": ["(0 0 1)", "(0 0 1)", null, "(0 1 0)", "(0 1 0)"], "mean_distance_from_Te_to_its_4_nearest_Al_Å": [2.723, 2.731, 2.74, 2.757, 2.772], "mean_distance_from_an_empty_site_of_As_to_its_neighbours_Å": [2.44, 2.443, 2.462, 2.507, 2.545]}, "saddle": {"plane": [null, "(1 0 0)", null, "(0 0 1)", "(0 0 1)"], "mean_distance_from_Te_to_its_4_nearest_Al_Å": [null, 2.639, 2.646, 2.652, 2.659], "mean_distance_from_an_empty_site_of_As_to_its_neighbours_less_any_that_has_left_its_site_Å": [null, 2.529, 2.545, 2.572, 2.593]}, "barrier_eV": [null, 2.549, 2.748, 2.65, 2.552]}, "uniaxial_stress_along_[1 1 0]_unless_another_is_named": {"strain_%": [-1.0, 0.0, 1.0], "stress_GPa": [-1.2, 0.0, 1.15], "volume_change_per_unit_strain": 0.52, "lowest_form": {"direction": ["[1 -1 0]", null, "[1 1 0]"], "mean_distance_from_Te_to_its_4_nearest_Al_Å": [2.737, 2.74, 2.745], "mean_distance_from_an_empty_site_of_As_to_its_neighbours_Å": [2.47, 2.462, 2.478]}, "saddle": {"direction": ["[0 1 -1]", null, "[1 0 1]"], "mean_distance_from_Te_to_its_4_nearest_Al_Å": [2.644, 2.646, 2.654], "mean_distance_from_an_empty_site_of_As_to_its_neighbours_less_any_that_has_left_its_site_Å": [2.538, 2.545, 2.543]}, "barrier_eV": [2.662, 2.748, 2.688]}}, "run_times": ["r²SCAN relaxation and search for lower states of the perfect supercell, in the DFT code (256 atoms): 180 s on 32 vCPUs (AMD EPYC).", "r²SCAN relaxation and search for lower states, in the DFT code (255 atoms): 599 s on 32 vCPUs (AMD EPYC 9755).", "r²SCAN relaxations and searches for lower states under strain of the perfect supercell, in the DFT code, 8 runs (256 atoms): 453 to 1,077 s each on 32 vCPUs (AMD EPYC, AMD EPYC 9755, Intel Xeon).", "r²SCAN relaxations and searches for lower states under strain, in the DFT code (255 atoms): 3,230 s on 32 vCPUs (AMD EPYC 9755).", "r²SCAN saddle search and search for lower states, in the DFT code (255 atoms): 2,608 s on 32 vCPUs (Intel Xeon Platinum 8488C).", "r²SCAN saddle searches and searches for lower states under strain, in the DFT code (255 atoms): 6,913 s on 32 vCPUs (Intel Xeon 6975P-C).", "HSE06 relaxation and search for lower states of the perfect supercell, in the DFT code (256 atoms): 62 s on one H200.", "HSE06 relaxation and search for lower states, in the DFT code (255 atoms): 102 s on one H100.", "HSE06 saddle search and search for lower states, in the DFT code (255 atoms): 72 s on one H100.", "PBEsol relaxation and search for lower states of the perfect supercell, in the DFT code (256 atoms): 256 s on 16 vCPUs (AMD EPYC).", "PBEsol relaxation and search for lower states, in the DFT code (255 atoms): 459 s on 16 vCPUs (Intel Xeon 6975P-C).", "PBEsol saddle search and search for lower states, in the DFT code (255 atoms): 558 s on 16 vCPUs (Intel Xeon 6975P-C)."]}